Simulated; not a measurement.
{"formula": "TlS3Br", "space_group": "P-1", "property": "Bader charges", "method": {"name": "r²SCAN+rVV10, with Bader's analysis of the density", "program": "our DFT code", "known_error": "In our tests on over 100 crystals, our DFT code's and VASP's mean charges of an element differed by 0.01 e in the median, and by about 0.3 e at most, in perchlorates, where our DFT code's match a calculation with all the electrons."}, "notes": ["A Bader charge is not an oxidation state: in a salt it's usually smaller, and in an alloy it also counts how the atoms share the space.", "Our own script averages the atoms' charges, and gives any maximum of the density on a bond between two like atoms of a non-metal or metalloid to those atoms.", "The values leave out spin–orbit coupling.", "The remaining notes are on the crystal's structure and ground state.", "Without spin–orbit coupling, the gap in r²SCAN+rVV10 of a halide of Tl or Pb is typically about 10% too narrow."], "caution": "The crystal's structure or ground state is in some doubt; see the notes after the results.", "values": {"mean_charges_e": {"Tl": 0.66, "S": -0.01, "Br": -0.64}, "mean_basin_volumes_Å3": {"Tl": 30.9, "S": 25.4, "Br": 35.5}}, "structure": {"cell": {"a": 4.392, "b": 4.667, "c": 14.084, "alpha": 95.44, "beta": 82.48, "gamma": 90.75}, "sites": [["Tl", "2i", 0.2984, 0.2124, 0.3699], ["S", "2i", 0.2335, 0.6535, 0.0796], ["S", "2i", 0.1201, 1.0691, 0.8637], ["S", "2i", 0.5232, 0.6634, 0.1846], ["Br", "2i", 0.2099, 0.2734, 0.5935]], "relaxed_in": "r²SCAN+rVV10", "starting_structure": "a calculated one from the Alexandria database"}, "ground_state": {"method": "r²SCAN+rVV10", "program": "our DFT code", "energy_above_hull_meV_per_atom": 35, "magnetic_order": "none"}, "notes_on_the_results": {"notes": ["The remaining notes are on the crystal's structure and ground state.", "The crystal's relaxation moved far from the starting structure."]}, "run_times": {"this_property": ["Our DFT code, r²SCAN+rVV10 single point with Bader charges (10 atoms, 160 k-points): 15 s on 16 vCPUs (Intel Xeon)."]}}